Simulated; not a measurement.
{"formula": "RbFeMo2O8", "space_group": "P-3m1", "property": "relaxed structure and ground state", "method": {"name": "r²SCAN+D4", "program": "dft", "in_general": "The crystal is relaxed with density functional theory in a plane-wave PAW code, using r²SCAN+D4, with spin. That is r²SCAN, a meta-GGA functional, with the D4 correction for dispersion forces. DFT starts from a learned potential's guess (PET-MAD or PET-OMat) where that lies near the starting structure, and from the starting structure too where the guess goes far. A few collinear magnetic orders are tried wherever a moment survives, and the relaxation keeps the starting symmetry unless such an order lowers it. All this is at 0 K, for perfectly ordered crystals, without zero-point energy, spin–orbit coupling or a Hubbard U. D4 adds an attraction between pairs of atoms, whose strength goes by their elements, their numbers of neighbours and their estimated charges, and a term for triples. For many elements the pairs' strength can change abruptly with the number of neighbours, which put steps of up to 40 meV per atom in the energies of their measured crystals as we scaled the cells. Such steps turned up with Be, Na, Mg, K, Ca, Cr, Mn, Fe, Co, Ni, Rb, Sr, Tc, Ru, Pd, In, Sn, Cs, Ba, Eu, Re, Os, Tl and Pb, though seldom with some of them. Smaller ones, of up to about 7 meV per atom, also turned up with some of the other elements, most often Mo and W."}, "notes": ["The dispersion term of r²SCAN+D4 can change abruptly with an atom's number of neighbours. As we scaled measured crystals' cells, this put steps of up to 39 meV per atom in the energies of some with Fe, and of up to 11 meV per atom in the energies of some with Rb. We didn't check this crystal or its elements' references for such a step. One could make its cell and energy wrong."], "structure": {"cell": {"a": 5.689, "c": 7.369}, "sites": [["Rb", "1a", 0, 0, 0], ["Fe", "1b", 0, 0, 0.5], ["Mo", "2d", "1/3", "2/3", 0.2646], ["O", "2d", "1/3", "2/3", 0.0309], ["O", "6i", 0.1619, 0.8381, 0.3401]], "relaxed_in": "r²SCAN+D4", "starting_structure": "a calculated one from the Materials Project", "before_relaxation": {"space_group": "P-3m1", "cell": {"a": 5.788, "c": 7.877}, "sites": [["Rb", "1a", 0, 0, 0], ["Fe", "1b", 0, 0, 0.5], ["Mo", "2d", "1/3", "2/3", 0.2791], ["O", "2d", "1/3", "2/3", 0.0568], ["O", "6i", 0.1614, 0.8386, 0.3486]]}}, "values": {"volume_Å3_per_atom": 17.21, "density_g_per_cm3": 3.71, "formation_energy_eV_per_atom": -2.094, "band_gap_eV": 2.12, "least_direct_gap_eV": 2.16, "magnetic_order": "antiferromagnetic", "net_spin_moment_μB_per_formula_unit": 0.0, "largest_atomic_spin_moment_μB": 3.94}, "notes_on_the_results": {"notes": ["Relaxed RbFeMo₂O₈: space group P-3m1, 12 atoms in the primitive cell, 17.21 Å³ per atom, 3.71 g/cm³", "Neighbours: Rb has 12 O (6 at 2.97 and 6 at 3.29 Å). Fe has 6 O at 1.98 Å [FeO₆ octahedron]. Mo has 4 O (1 at 1.72 and 3 at 1.78 Å) [MoO₄ tetrahedron]. O1 has 1 Mo at 1.72 Å and 3 Rb at 3.29 Å. O2 has 1 Mo at 1.78 Å, 1 Fe at 1.98 Å (Mo–O–Fe 162°) and 1 Rb at 2.97 Å. The shortest Rb–Fe distance is 3.68 Å, Fe–Mo 3.71 Å and Rb–Mo 3.82 Å.", "Formation energy: −2.094 eV per atom, from bcc Rb (space group Im-3m), ferromagnetic bcc Fe (space group Im-3m), bcc Mo (space group Im-3m) and O₂ molecules.", "Magnetism: antiferromagnetic, with no net moment. Spins are opposed in 2/3 of the Fe–Fe pairs at 5.69 Å and in all at 7.37 Å. The spins form alternating (011) layers, 4.1 Å apart. The moments within atomic spheres, whose radii are about 0.4 of each atom's shortest bond and so grow with it, are Fe ±3.94, O2 ±0.07 μB.", "This is the lowest state found from five collinear starts. On the structure relaxed from parallel spins, rougher runs with fewer k-points give the states these energies in meV per Fe, by the share of Fe–Fe pairs that are opposed: this order (2/3 at 5.69 Å and all at 7.37 Å), −4.4; 2/3 at 5.69 Å and none at 7.37 Å, −4.2; none at 5.69 Å and all at 7.37 Å, −0.1; parallel, 0. With the full k-points, and relaxed only where that promised a gain, this state lies 4.2 meV per Fe below parallel spins. Relaxing this order promised next to no gain, so its structure is the one to which the parallel start relaxed. The list leaves out the state without moments, which lies at +2109.", "Band gap (r²SCAN+D4): 2.12 eV, indirect. The least direct gap is 2.16 eV. That is in the zone of the magnetic cell, which is twice as large as the crystal's primitive cell and folds its bands."]}, "run_times": {"this_calculation": ["r²SCAN+D4 single point, 8 runs: from 5 s (12 atoms, 36 k-points, light settings) to 21 s (24 atoms, 24 k-points, spin-polarised, light settings) on 4 vCPUs (AMD EPYC), summing to 1.7 min.", "r²SCAN+D4 single point, 2 runs (spin-polarised): 6 s (12 atoms, 288 k-points) and 24 s (24 atoms, 144 k-points) on 16 vCPUs (AMD EPYC).", "r²SCAN+D4 relaxation (12 atoms, 48 k-points, spin-polarised, 7 steps): 15 s on 4 vCPUs (AMD EPYC).", "r²SCAN+D4 single point with band energies, 3 runs (24 atoms, 144 k-points, spin-polarised): from 12 s (bands at 15 k-points) to 72 s (bands at 43 k-points) on 16 vCPUs (AMD EPYC), summing to 2.0 min.", "Together these used 48 vCPU-minutes."]}}